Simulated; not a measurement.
{"formula": "RhAsS", "space_group": "P2_13", "property": "infrared spectrum", "method": {"name": "r²SCAN, from the harmonic vibrations at Γ and the Born charges", "program": "dft", "known_error": "In our tests of r²SCAN on 200 measured infrared and Raman lines of 41 crystals, half of the frequencies were within 1.6% and nine in ten within 7%, soft ones worst, but no intensity was compared with a measurement."}, "notes": ["By symmetry, the optical modes are 3A + 3E, seen in Raman spectra alone; and 8T, seen in both Raman and infrared spectra.", "Only a few kinds of bond are examined in naming a mode's motion, so it may also stretch others.", "The lines are at their harmonic, transverse frequencies. Stability away from Γ wasn't calculated. Intensities are areas, averaged over directions and for a mole of the formula as it's written. A relative one has the largest as 100, and is null where symmetry forbids the line. Only the main shares of the kinetic energy are given.", "The remaining notes are on the crystal's structure and ground state.", "The gap in r²SCAN is typically 20 to 30% too narrow, by our tests."], "structure": {"cell": {"a": 5.808}, "sites": [["Rh", "4a", 0.2526, 0.2526, 0.2526], ["As", "4a", 0.6347, 0.6347, 0.6347], ["S", "4a", 0.8628, 0.8628, 0.8628]], "relaxed_in": "r²SCAN", "starting_structure": "a calculated one from the Materials Project"}, "values": {"infrared_active_lines": 8, "strongest_line_cm-1": 275, "its_intensity_km_per_mol": 305, "total_intensity_km_per_mol": 631, "highest_polar_longitudinal_frequency_cm-1": 384, "lines": [{"frequency_cm-1": 146, "symmetry": "A", "relative_intensity": null, "raman_active": true, "kinetic_energy": "Rh 48%, As 42%"}, {"frequency_cm-1": 148, "symmetry": "T", "relative_intensity": 7, "raman_active": true, "kinetic_energy": "Rh 55%, As 35%"}, {"frequency_cm-1": 159, "symmetry": "E", "relative_intensity": null, "raman_active": true, "kinetic_energy": "Rh 58%, As 36%"}, {"frequency_cm-1": 211, "symmetry": "T", "relative_intensity": 14, "raman_active": true, "kinetic_energy": "Rh 93%"}, {"frequency_cm-1": 223, "symmetry": "T", "relative_intensity": 7, "raman_active": true, "kinetic_energy": "As 83%"}, {"frequency_cm-1": 225, "symmetry": "A", "relative_intensity": null, "raman_active": true, "kinetic_energy": "Rh 50%, As 47%"}, {"frequency_cm-1": 250, "symmetry": "E", "relative_intensity": null, "raman_active": true, "kinetic_energy": "As 63%, Rh 29%"}, {"frequency_cm-1": 258, "symmetry": "T", "relative_intensity": 59, "raman_active": true, "kinetic_energy": "As 59%, Rh 36%"}, {"frequency_cm-1": 275, "symmetry": "T", "relative_intensity": 100, "raman_active": true, "kinetic_energy": "As 63%, Rh 27%"}, {"frequency_cm-1": 316, "symmetry": "E", "relative_intensity": null, "raman_active": true, "kinetic_energy": "S 86%", "motion": "stretches Rh–S"}, {"frequency_cm-1": 328, "symmetry": "T", "relative_intensity": 3, "raman_active": true, "kinetic_energy": "S 84%", "motion": "stretches Rh–S"}, {"frequency_cm-1": 340, "symmetry": "T", "relative_intensity": 16, "raman_active": true, "kinetic_energy": "S 85%", "motion": "stretches Rh–S"}, {"frequency_cm-1": 361, "symmetry": "A", "relative_intensity": null, "raman_active": true, "kinetic_energy": "S 88%", "motion": "stretches As–S"}, {"frequency_cm-1": 384, "symmetry": "T", "relative_intensity": 0, "raman_active": true, "kinetic_energy": "S 85%", "motion": "stretches As–S"}]}, "ground_state": {"method": "r²SCAN", "program": "dft", "energy_above_hull_meV_per_atom": 7, "magnetic_order": "none"}, "notes_on_the_results": {"notes": ["The Born charges, as means over directions and each element's atoms, are −2.85 for Rh, 2.91 for As and −0.06 for S. A line's dipole needn't follow from the mean Born charges, since their principal values run from −4.23 to −2.16 for Rh and from −0.34 to 0.51 for S. A flat surface's strongest phonon polariton, at which the permittivity is −1, lies at 288 cm⁻¹.", "The remaining notes are on the crystal's structure and ground state.", "The crystal lies 7 meV per atom above another structure of this formula, one built by analogy with a form of CoAsS, in space group Pca2_1."]}, "run_times": {"this_property": ["r²SCAN DFPT Γ-point phonons, permittivity and Born charges with their ground state (12 atoms, 5×5×5 k-mesh, further k-points of its own for the field's response): 47 s on 16 vCPUs (Intel Xeon)."]}}